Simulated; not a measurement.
{"formula": "VSeCl", "space_group": "C2/m", "property": "orbital make-up of the electronic states", "method": {"name": "r²SCAN+rVV10, with Löwdin's projections of the states", "program": "our DFT code", "known_error": "In our tests on 61 crystals, our DFT code and VASP agreed within 0.05 eV on a centre and 1 point on a share nine times in ten, but another choice of orbitals often changes a share by 10 to 60% of itself, and typically moves a centre by 0.1 eV, or by 0.3 for an early metal's d and 0.7 for a metal's p."}, "notes": ["Our DFT code projects the states on free atoms' orbitals, made orthogonal by Löwdin's method, and our own script averages over energy, so counts and shares are approximate.", "A shell's centre is the mean energy of the middle 80% of its filled states, over all its element's atoms, and its marks are the means around their 10% and 90% points. Its count includes its share of the bonds, so a formally empty shell has one too.", "Energies are from the valence-band top, and states are counted down to −17 eV. A shell may have gaps between its marks, so its centre is a mean and needn't be a level. Weight in a distant band can pull a mark far out, and the centre too.", "The shares of the highest filled and the lowest empty state are means over any states that are degenerate with them. Those within 0.3 eV can differ, since a flatter band nearby can outweigh that state.", "The rest of the states lies in shells that aren't named, such as most elements' outer s, or in no orbital, as between the atoms. Most metals' empty p shells aren't projected on, so their neighbours' counts and shares take in part of that weight.", "These states are calculated without spin–orbit coupling, which would split Se 4p.", "The remaining notes are on the crystal's structure and ground state.", "Without a U, the gap in r²SCAN+rVV10 of a compound with moments on an open d shell can be several times too narrow.", "r²SCAN+rVV10 can choose the wrong magnetic order, or give one to a crystal that really has none."], "structure": {"cell": {"a": 13.131, "b": 3.564, "c": 5.971, "beta": 112.65}, "sites": [["V", "4i", 0.2475, 0, 0.2841], ["Se", "4i", 0.3819, 0, 0.6956], ["Cl", "4i", 0.1465, 0, 0.828]], "relaxed_in": "r²SCAN+rVV10", "starting_structure": "a calculated one from the Open Quantum Materials Database"}, "values": {"filled_shells": {"V 3d": {"electrons_per_atom": 3.7, "centre_eV": -1.82, "lower_mark_eV": -5.3, "upper_mark_eV": -0.3}, "Se 4p": {"electrons_per_atom": 4.5, "centre_eV": -2.59, "lower_mark_eV": -4.6, "upper_mark_eV": -1.5}, "Cl 3p": {"electrons_per_atom": 5.4, "centre_eV": -4.56, "lower_mark_eV": -5.7, "upper_mark_eV": -2.6}}, "shares_within_0.3_eV_of_the_valence_band_top_percent": {"V 3d": 83, "Se 4p": 11, "Cl 3p": 4, "the rest": 2}, "shares_within_0.3_eV_of_the_conduction_band_bottom_percent": {"V 3d": 77, "Se 4p": 17, "Cl 3p": 4, "the rest": 2}, "shares_of_the_highest_filled_state_percent": {"V 3d": 77, "Se 4p": 15, "Cl 3p": 5, "the rest": 3}, "shares_of_the_lowest_empty_state_percent": {"V 3d": 87, "Se 4p": 10, "Cl 3p": 2}, "other_spins_edge_below_the_valence_band_top_eV": 0.96, "other_spins_edge_above_the_conduction_band_bottom_eV": 0.55, "top_and_bottom_have_opposite_spins": false}, "ground_state": {"method": "r²SCAN+rVV10", "program": "our DFT code", "energy_above_hull_meV_per_atom": 0, "magnetic_order": "ferromagnetic"}, "run_times": {"this_property": ["Our DFT code, r²SCAN+rVV10 single point with density of states (6 atoms, 486 k-points, 2,560-point k-mesh for the density of states, spin-polarised): 72 s on 16 vCPUs (Intel Xeon)."]}}